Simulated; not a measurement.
{"formula": "Rb3AsCl7", "space_group": "P4/mbm", "property": "Bader charges", "method": {"name": "r²SCAN+rVV10, with Bader's analysis of the density", "program": "our DFT code", "known_error": "In our tests on over 100 crystals, our DFT code's and VASP's mean charges of an element differed by 0.01 e in the median, and by about 0.3 e at most, in perchlorates, where our DFT code's match a calculation with all the electrons."}, "notes": ["Sites are numbered by element in the order of the structure's list, and are given only where an element's atoms differ by 0.05 e or more.", "A Bader charge is not an oxidation state: in a salt it's usually smaller, and in an alloy it also counts how the atoms share the space.", "Our own script averages the atoms' charges, and gives any maximum of the density on a bond between two like atoms of a non-metal or metalloid to those atoms.", "The remaining notes are on the crystal's structure and ground state.", "r²SCAN+rVV10 can choose the wrong magnetic order, or give one to a crystal that really has none."], "caution": "The crystal's structure or ground state is in some doubt; see the notes after the results.", "values": {"mean_charges_e": {"Rb": 0.88, "As": 1.54, "Cl": -0.6}, "charges_of_unlike_sites_e": {"Cl1": -0.87, "Cl2": -0.54, "Cl3": -0.56}, "mean_basin_volumes_Å3": {"Rb": 28.7, "As": 11.6, "Cl": 32.1}}, "structure": {"cell": {"a": 9.685, "c": 6.867}, "sites": [["Rb", "2a", 0, 0, 0], ["Rb", "4h", 0.1755, 0.6755, 0.5], ["As", "2d", 0, 0.5, 0], ["Cl", "2b", 0, 0, 0.5], ["Cl", "4g", 0.1723, 0.6723, 0], ["Cl", "8k", 0.3798, 0.8798, 0.2497]], "relaxed_in": "r²SCAN+rVV10", "starting_structure": "a calculated one from the Alexandria database"}, "ground_state": {"method": "r²SCAN+rVV10", "program": "our DFT code", "energy_above_hull_meV_per_atom": 51, "magnetic_order": "antiferromagnetic"}, "notes_on_the_results": {"notes": ["The remaining notes are on the crystal's structure and ground state.", "In r²SCAN+rVV10, a gap as narrow as this crystal's is often half the real one, or less."]}, "run_times": {"this_property": ["Our DFT code, r²SCAN+rVV10 single point with Bader charges (44 atoms, 36 k-points, spin-polarised): 94 s on 16 vCPUs (Intel Xeon)."]}}